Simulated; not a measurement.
{"formula": "NbV4Mn5", "space_group": "P4/mmm", "property": "altermagnetism and spin splitting", "method": {"name": "r²SCAN", "program": "dft", "known_error": "Its classing of a given order agreed with a second analysis for all 137 antiferromagnets in our tests, so it is as sure as the calculated order and structure."}, "notes": ["The remaining notes are on the crystal's structure and ground state.", "r²SCAN can give a metal moments that are too large, or that the real one lacks, and can choose the wrong order.", "r²SCAN's large moments on V made several metals' volumes over 5% too large in our tests."], "structure": {"cell": {"a": 2.957, "c": 15.725}, "sites": [["Nb", "1a", 0, 0, 0], ["V", "2g", 0, 0, 0.213], ["V", "2g", 0, 0, 0.4046], ["Mn", "1d", 0.5, 0.5, 0.5], ["Mn", "2h", 0.5, 0.5, 0.1213], ["Mn", "2h", 0.5, 0.5, 0.3099]], "relaxed_in": "r²SCAN", "starting_structure": "a calculated one from the Alexandria database"}, "values": {"is_altermagnet": false, "largest_spin_moment_within_a_sphere_μB": 2.97}, "ground_state": {"method": "r²SCAN", "program": "dft", "energy_above_hull_meV_per_atom": 8, "magnetic_order": "antiferromagnetic"}, "notes_on_the_results": {"notes": ["In the calculated order, spins are opposed in all of the Mn2–V1 pairs at 2.54 Å and in all of the Mn3–V2 pairs at 2.57 Å. An element's sites are numbered as they come in the structure. The real crystal's pattern can be another.", "It isn't an altermagnet, since a translation takes one spin's atoms to the other's, which makes the two spins' bands the same at every k-point. None of the orders that were searched is one."]}}